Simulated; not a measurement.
{"formula": "Ba2B6O9(OH)4", "space_group": "P2_1", "property": "an insulator's quasiparticle gap, as photoemission measures it", "method": {"name": "G₀W₀, starting from the crystal as relaxed in r²SCAN", "program": "dft", "settings": {"start": "PBE"}, "as_run": ["G₀W₀ from PBE, by the DFT code, on the structure that r²SCAN relaxed in the DFT code, with the screening's full dependence on frequency and without spin–orbit coupling or phonons."], "by_quantity": ["band gap, least direct gap: G₀W₀ from PBE"], "in_general": "One step of many-body perturbation theory corrects a starting functional's band edges for screened exchange and correlation. Excitons, phonons and spin–orbit coupling, which usually lower absorption edges, are left out. Started from r²SCAN it averaged 0.1 eV above 24 simple solids' measured gaps, and started from HSE06 0.3, scattering by 0.2. From r²SCAN, shallow filled d levels left gaps too narrow, by 1.4 eV in CuCl and 0.5 in ZnO, probably partly because our basis is incomplete. The DFT code calculates the quasiparticle levels. Our own scripts extrapolate them in plane waves and k-points, interpolate the corrections onto the crystal's denser bands, and for heavy atoms may estimate spin–orbit coupling from its effect in r²SCAN.", "caveats": ["One step of GW depends on its start. From PBE it usually leaves gaps too narrow, most with shallow filled d levels, or where it more than doubles PBE's gap."]}, "notes": ["G₀W₀ from PBE, by the DFT code, on the structure that r²SCAN relaxed in the DFT code, with the screening's full dependence on frequency and without spin–orbit coupling or phonons."], "caution": "Some of these results are doubtful; see the notes after them.", "structure": {"cell": {"a": 6.837, "b": 8.721, "c": 8.474, "beta": 100.68}, "sites": [["Ba", "2a", 0.1952, 0, 0.2822], ["Ba", "2a", 0.2458, 0.1397, 0.7638], ["H", "2a", 0.184, 0.8017, 0.6051], ["H", "2a", 0.3228, 0.5477, 0.7381], ["H", "2a", 0.3789, 0.8387, 0.0062], ["H", "2a", 0.4416, 0.2692, 0.2095], ["B", "2a", 0.0721, 0.3544, 0.0574], ["B", "2a", 0.0955, 0.3638, 0.3667], ["B", "2a", 0.1403, 0.6344, 0.0527], ["B", "2a", 0.355, 0.5699, 0.4089], ["B", "2a", 0.367, 0.463, 0.9636], ["B", "2a", 0.4577, 0.2935, 0.4526], ["O", "2a", 0.0083, 0.5158, 0.0344], ["O", "2a", 0.0375, 0.2944, 0.2075], ["O", "2a", 0.063, 0.7747, 0.0794], ["O", "2a", 0.0823, 0.8736, 0.5573], ["O", "2a", 0.162, 0.5273, 0.3614], ["O", "2a", 0.2507, 0.2705, 0.4657], ["O", "2a", 0.2669, 0.465, 0.7924], ["O", "2a", 0.2802, 0.337, 0.039], ["O", "2a", 0.3351, 0.6137, 0.0411], ["O", "2a", 0.4087, 0.7232, 0.4078], ["O", "2a", 0.4171, 0.9459, 0.0173], ["O", "2a", 0.4879, 0.721, 0.6908], ["O", "2a", 0.4973, 0.962, 0.5481]], "relaxed_in": "r²SCAN", "starting_structure": "a measured one from the Crystallography Open Database"}, "values": {"band_gap_by_G₀W₀_from_PBE_in_eV": 8.39, "least_direct_gap_by_G₀W₀_from_PBE_in_eV": 8.39, "excess_of_the_least_direct_gap_over_the_band_gap_by_G₀W₀_from_PBE_in_eV": 0}, "notes_on_the_results": {"notes": ["Band gap by G₀W₀: 8.39 eV, direct, at Γ. Other k-points, in another valley or along a flat band, lie so near an edge in energy that whether the gap is direct is too close to tell. Taken at face value, the valence band is 0.02 eV lower at the zone-boundary point k = (0, 0, 0.5) than at Γ. Here k is in the reciprocal axes of the conventional cell.", "In PBE, G₀W₀'s two edge states lie 5.49 eV apart. With bare exact exchange in place of PBE's exchange and correlation they would lie 15.8 eV apart, so screening takes back 7.4 eV. The quasiparticles' weights Z are 0.80 at the top and 0.86 at the bottom.", "Convergence: 16 k-points, with the screening and the empty bands cut off at 100 eV, give an unconverged 7.72 eV. Extrapolating the mesh, from 8 and 16 points, changes that by 0.00 eV. Extrapolating the basis, by runs with harder PAW files and cutoffs of up to 260 eV on a coarser mesh, and by a remainder that is fitted to higher cutoffs in small cells, changes it by +0.67 eV. The numerical error is about ±0.10 eV, mostly from the basis.", "Spin–orbit coupling changes r²SCAN's gap by under 0.02 eV."], "on_the_method": {"caveats": ["The numerical error is about ±0.10 eV, mostly from the basis."], "uncertainty_of_the_calculation": {"band gap": "0.1 eV"}}}, "run_times": {"this_calculation": ["G₀W₀@PBE quasiparticle energies with their ground state, 2 runs (50 atoms): 6.2 min (2 k-points, 2,510 bands, 165 eV screening cutoff) and 9.9 min (8 k-points, 1,247 bands, 100 eV screening cutoff) on 16 vCPUs (AMD EPYC).", "G₀W₀@PBE quasiparticle energies with their ground state, 2 runs (50 atoms): 14 min (2 k-points, 4,847 bands, 260 eV screening cutoff) and 20 min (16 k-points, 1,247 bands, 100 eV screening cutoff) on 60 vCPUs (AMD EPYC).", "G₀W₀@PBE quasiparticle energies with their ground state, 2 runs (50 atoms, 2 k-points): 11 min (1,247 bands, 100 eV screening cutoff) and 67 min (1,333 bands, 105 eV screening cutoff) on 4 vCPUs (Intel Xeon).", "r²SCAN single point with band energies (50 atoms, 24 k-points, bands at 4 k-points): 17 s on 16 vCPUs (Intel Xeon).", "r²SCAN+SOC single point with band energies (50 atoms, 24 k-points, with a search for the band edges over many further k-points): 47 s on 16 vCPUs (AMD EPYC).", "Together these used 44 vCPU-hours."]}}